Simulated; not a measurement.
{"subject": "ZnO with Se on 1.39% of the O sites (5.9×10²⁰ cm⁻³)", "series": ["Dopants on 1.39% of the O sites of ZnO (5.9×10²⁰ cm⁻³)", "Se on O in ZnO"], "host": {"name": "ZnO", "space_group": "P6_3mc", "conventional_vectors_ang": {"a": [3.235, 0.0, 0.0], "b": [-1.618, 2.802, 0.0], "c": [0.0, 0.0, 5.212]}, "about": "Its lattice was relaxed beforehand in our DFT code, with r²SCAN.", "conduction_edge_at": "Γ", "valence_edge_at": "Γ"}, "cell": {"about": "One neutral dopant in a periodic cell with the undoped lattice, so the dopants form an ordered array, all of them substitutional, with no pairs, clusters or compensating defects. It doesn't show whether so much can be dissolved, or how much of it would be active in a real sample. In particular, one neutral dopant can't form a negative DX centre by taking another's electron.", "formula": "Zn72O71Se", "nearest_dopants_apart_ang": 11.2, "vectors_ang": [[-9.706, -5.604, 0.0], [-9.706, 5.604, 0.0], [0.0, 0.0, -15.635]]}, "structure": {"method": "r²SCAN in VASP 6.6.1 (our patched build), on a k-mesh of 3×3×3, through Γ, with our own optimiser. PBEsol first relaxed 6 starts with no symmetry in a cell of 72 atoms: the dopant on its site, with its neighbours moved out or in, with a bond broken in either of two ways, and shaken. r²SCAN then relaxed the lowest few there, each with the symmetry that it nearly had, and the best once more with no symmetry and a bond stretched. The lowest, and up to three others that might be lower at this concentration, were then relaxed in this cell. A form with less symmetry is taken only if it's lower by about 0.03 eV. In r²SCAN, a dopant whose valence differs from the replaced atom's began with a moment, and unless one is given lost it, or was lower without it. A hybrid's own relaxation, which wasn't run, might trap a carrier that this leaves free.", "site": "O site, beside 4 Zn", "point_group": "3m", "keeps_the_site's_symmetry": true, "dopant's_move_ang": 0.03, "bonds_ang": ["Zn 2.327", "Zn 2.327", "Zn 2.327", "Zn 2.345"], "the_replaced_atom's_bonds_ang": ["Zn 1.971", "Zn 1.971", "Zn 1.971", "Zn 1.978"], "atoms_near_the_dopant_ang": ["Se 0.000 0.000 0.000", "Zn -1.896 -1.095 0.789", "Zn 0.000 2.190 0.789", "Zn 1.896 -1.095 0.789", "Zn 0.000 0.000 -2.346", "Zn 0.000 0.000 3.203", "O -1.673 -0.966 -2.697", "O 0.000 1.931 -2.697", "O 1.673 -0.966 -2.697", "O -3.339 -0.018 0.030", "O 1.685 -2.883 0.030", "O -1.685 -2.883 0.030", "O 1.654 2.901 0.030", "O -1.654 2.901 0.030", "O 3.339 -0.018 0.030", "O -1.672 -0.965 2.736", "O 0.000 1.931 2.736", "O 1.672 -0.965 2.736", "Zn 0.000 -3.687 0.653", "Zn 3.193 1.843 0.653", "Zn -3.193 1.843 0.653", "Zn -3.227 -0.019 -1.949", "Zn 1.630 -2.786 -1.949", "Zn -1.630 -2.786 -1.949", "Zn 1.597 2.805 -1.949", "Zn -1.597 2.805 -1.949", "Zn 3.227 -0.019 -1.949"]}, "lattice_strain": {"method": "r²SCAN in VASP 6.6.1 (our patched build): the doped cell's stress, less the undoped cell's and corrected for the plane waves' cutoff and the forces left on its atoms, over the host's stiffness. This is the strain that would free the cell, to first order, averaged over the dopant's orientations. It includes the free carriers' own effect. The bands below are at the undoped lattice, and the gap's further change is the undoped host's under this strain, in r²SCAN.", "known_error": "Against measured lattices, for 17 dopants in Si, Ge, diamond, GaAs, GaSb and two oxides, the median error in the strain over the dopants' density was 0.25 Å³, or 9%, with every sign right, which passed our check. In those oxides, Nb's in SrTiO₃ was 1% too large, and Sn's in In₂O₃ 37% too small. It has no layered host.", "mean_linear_strain_percent": 0.296, "by_axis_percent": {"across c": 0.275, "along c": 0.337}, "linear_strain_over_the_dopants'_density_ang3": 5.03, "gap's_further_change_eV": -0.014}, "bands": {"method": "Each method is a self-consistent run in VASP 6.6.1 (our patched build) on the structure above, with a Gaussian smearing of 0.08 eV and no spin–orbit coupling. Our own script unfolds its orbitals by projecting them on the host's Bloch states. A doped cell's band edge is where most of the weight of the host's edge state has gone, so the dopant's own states may lie in the gap beyond it. Where the dopant splits degenerate states, an edge or valley is the mean of those that fold onto one k-point of the cell. Changes are from the same cell with no dopant, and an edge's own shift is against the mean potential at the cores of the host's atoms beyond the dopant's neighbours. A share on an atom is that of the weight within all the atoms' spheres. Carriers count as free where over half of their orbital (or 35%, if that gives a whole number of them) lies on the host's few states nearest the edge, or nearly all on its nearest dozen, and the edge itself holds some. Two filled orbitals that share one such state evenly count as one. The plane waves reach 430 eV, with the PAW files O_GW, Se_GW and Zn_GW. The array folds host states near the conduction edge onto each other, and the dopant's self-consistent potential mixes them. The scattering potential is the root-mean-square matrix element between those that first become nearly level, about 0.54 eV from the edge and 0.40 Å⁻¹ apart, times the cell's volume. Where a second band is nearly level at the same wavevector, the mean includes the element with it too, which may be zero by symmetry. In the Born approximation the rate of scattering between them goes as its square. It isn't a mobility, and says nothing of scattering between other states. It's left out where the dopant mixes them strongly with further levels.", "known_error": "For 11 isovalent dopants in tetrahedral hosts and In₂O₃, HSE06's change of gap, with the lattice free, always had the measured sign, and a median error of 0.02 eV, or 18% (15 to 34% in the meta-GGAs). It missed our check on the differences between one host's dopants. In our tests on F in ZnO and Al in Si, a cutoff of 620 eV with finer grids moved the meta-GGAs' change of gap, Fermi level and mass by at most 1%. For Al in 54 atoms of Si, a finer k-mesh moved HSE06's by 3%, 1% and under 1%. The array's shape matters. For 147 dopants in two shapes of cell, scaled to one concentration, r²SCAN's change of gap differed by a median of 0.012 eV (28% of it), and for one in ten by over 0.04 eV, or more than its own size.", "r²SCAN, a meta-GGA": {"k_mesh": "3×3×3, through Γ", "spin": "It was run without spin.", "outcome": "It gives no free carriers.", "undoped_gap_eV": 1.232, "gap_change_eV": 0.01, "conduction_edge": {"shift_eV": 0.048, "weight_kept_percent": 98, "on_the_dopant_percent": 0.7}, "valence_edge": {"shift_eV": 0.038, "weight_kept_percent": 93, "on_the_dopant_percent": 8.8, "split_between": [{"shift_eV": -0.087, "weight_percent": 27}, {"shift_eV": 0.095, "weight_percent": 64}]}, "gap_between_the_cell's_filled_and_empty_bands_at_the_k_points_run_eV": 1.185, "conduction_band_at_the_level_that_one_electron_for_each_dopant_would_reach": {"slope_over_the_undoped_band's": 1.0, "with_only_the_seven_nearest_put_down_to_the_array": 1.0, "with_the_array's_own_slowing": 1.0, "weight_kept_percent": 97, "on_the_dopant_percent": 1.0, "mostly_in_its_shell": "p", "on_the_replaced_atom_when_undoped_percent": 0.8}, "scattering_potential_for_electrons_eV_ang3": 46.0, "notes": ["The cell's own gap is narrower than that between these edges, since other states lie between them."]}, "TASK, a meta-GGA made for band gaps": {"k_mesh": "3×3×3, through Γ", "spin": "It was run without spin.", "outcome": "It gives no free carriers.", "undoped_gap_eV": 2.066, "gap_change_eV": 0.006, "conduction_edge": {"shift_eV": 0.044, "weight_kept_percent": 98, "on_the_dopant_percent": 0.7}, "valence_edge": {"shift_eV": 0.038, "weight_kept_percent": 93, "on_the_dopant_percent": 7.8, "split_between": [{"shift_eV": -0.099, "weight_percent": 22}, {"shift_eV": 0.087, "weight_percent": 69}]}, "gap_between_the_cell's_filled_and_empty_bands_at_the_k_points_run_eV": 2.024, "conduction_band_at_the_level_that_one_electron_for_each_dopant_would_reach": {"slope_over_the_undoped_band's": 1.01, "with_only_the_seven_nearest_put_down_to_the_array": 1.0, "with_the_array's_own_slowing": 1.0, "weight_kept_percent": 98, "on_the_dopant_percent": 0.9, "mostly_in_its_shell": "p", "on_the_replaced_atom_when_undoped_percent": 0.7}, "scattering_potential_for_electrons_eV_ang3": 60.0}, "LAK, a meta-GGA made for gaps and bonding": {"k_mesh": "3×3×3, through Γ", "spin": "It was run without spin.", "outcome": "It gives no free carriers.", "undoped_gap_eV": 1.463, "gap_change_eV": 0.017, "conduction_edge": {"shift_eV": 0.054, "weight_kept_percent": 98, "on_the_dopant_percent": 0.7}, "valence_edge": {"shift_eV": 0.037, "weight_kept_percent": 93, "on_the_dopant_percent": 8.2, "split_between": [{"shift_eV": -0.092, "weight_percent": 24}, {"shift_eV": 0.088, "weight_percent": 67}]}, "gap_between_the_cell's_filled_and_empty_bands_at_the_k_points_run_eV": 1.428, "conduction_band_at_the_level_that_one_electron_for_each_dopant_would_reach": {"slope_over_the_undoped_band's": 1.0, "with_only_the_seven_nearest_put_down_to_the_array": 1.0, "with_the_array's_own_slowing": 1.0, "weight_kept_percent": 97, "on_the_dopant_percent": 0.9, "mostly_in_its_shell": "p", "on_the_replaced_atom_when_undoped_percent": 0.7}, "scattering_potential_for_electrons_eV_ang3": 53.0, "notes": ["The cell's own gap is narrower than that between these edges, since other states lie between them."]}, "no_result": {"HSE06": "It wasn't run in this cell."}, "agreement": "The methods agree on the number of free carriers. At the undoped lattice the gap changes by no more than 0.01 eV in r²SCAN and TASK, and widens in LAK."}, "run_times": ["PBEsol relaxation of a doped cell in VASP, 6 runs (72 atoms): 511 to 974 s each on 8 vCPUs (AMD EPYC).", "r²SCAN relaxation of a doped cell in VASP, 3 runs (72 to 144 atoms): 1,006 to 6,875 s each on 32 vCPUs (AMD EPYC).", "r²SCAN bands of the doped cell in VASP (144 atoms): 2,048 s on 32 vCPUs (AMD EPYC).", "r²SCAN bands of the undoped cell in VASP (144 atoms): 1,694 s on 32 vCPUs (AMD EPYC).", "TASK bands of the doped cell in VASP (144 atoms): 3,654 s on 32 vCPUs (AMD EPYC).", "TASK bands of the undoped cell in VASP (144 atoms): 2,910 s on 32 vCPUs (Intel Xeon).", "LAK bands of the doped cell in VASP (144 atoms): 3,062 s on 32 vCPUs (AMD EPYC).", "LAK bands of the undoped cell in VASP (144 atoms): 3,335 s on 32 vCPUs (AMD EPYC).", "r²SCAN stress of the doped cell in VASP (144 atoms): 3,723 s on 32 vCPUs (AMD EPYC).", "r²SCAN stress of the undoped cell in VASP (144 atoms): 1,878 s on 32 vCPUs (Intel Xeon)."]}